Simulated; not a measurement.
{"formula": "Cu2GeSiAs4", "space_group": "I-4", "property": "orbital make-up of the electronic states", "method": {"name": "r²SCAN, with Löwdin's projections of the states", "program": "our DFT code", "known_error": "In our tests on 61 crystals, our DFT code and VASP agreed within 0.05 eV on a centre and 1 point on a share nine times in ten, but another choice of orbitals often changes a share by 10 to 60% of itself, and typically moves a centre by 0.1 eV, or by 0.3 for an early metal's d and 0.7 for a metal's p."}, "notes": ["Our DFT code projects the states on free atoms' orbitals, made orthogonal by Löwdin's method, and our own script averages over energy, so counts and shares are approximate.", "A shell's centre is the mean energy of the middle 80% of its filled states, over all its element's atoms, and its marks are the means around their 10% and 90% points. Its count includes its share of the bonds, so a formally empty shell has one too.", "Densities of states are of both spins, and are converged to about 5%, except beside narrow peaks and in dips. Those at the Fermi level are averaged over about 0.1 eV, so beside a steep edge they take in its tail.", "The rest of the states lies in shells that aren't named, such as most elements' outer s, or in no orbital, as between the atoms. Most metals' empty p shells aren't projected on, so their neighbours' counts and shares take in part of that weight."], "structure": {"cell": {"a": 5.553, "c": 10.791}, "sites": [["Cu", "2a", 0, 0, 0], ["Cu", "2c", 0, 0.5, 0.25], ["Ge", "2b", 0, 0, 0.5], ["Si", "2d", 0, 0.5, 0.75], ["As", "8g", 0.2402, 0.2431, 0.1282]], "relaxed_in": "r²SCAN", "starting_structure": "a calculated one from the Open Quantum Materials Database"}, "values": {"filled_shells": {"Cu 3d": {"electrons_per_atom": 9.7, "centre_eV": -2.98, "lower_mark_eV": -3.9, "upper_mark_eV": -1.6}, "Ge 4s": {"electrons_per_atom": 1.4, "centre_eV": -9.19, "lower_mark_eV": -12.9, "upper_mark_eV": -4.7}, "Ge 4p": {"electrons_per_atom": 2.4, "centre_eV": null, "lower_mark_eV": null, "upper_mark_eV": -1.3}, "Si 3p": {"electrons_per_atom": 2.5, "centre_eV": null, "lower_mark_eV": null, "upper_mark_eV": -1.5}, "As 4s": {"electrons_per_atom": 1.7, "centre_eV": -11.04, "lower_mark_eV": -12.8, "upper_mark_eV": -4.6}, "As 4p": {"electrons_per_atom": 3.7, "centre_eV": -3.24, "lower_mark_eV": -6.5, "upper_mark_eV": -0.7}}, "states_at_the_fermi_level_per_eV_per_atom": 0.52, "mean_states_per_eV_per_atom_in_ranges_from_the_fermi_level": {"−1.5 to 0 eV": 0.53, "−0.3 to 0 eV": 0.42, "0 to 0.3 eV": 0.52, "0 to 1.5 eV": 0.17}, "shares_at_the_fermi_level_percent": {"As 4p": 66, "Cu 3d": 19, "Ge 4p": 4, "Si 3p": 3, "As 4s": 3, "Ge 4s": 1, "the rest": 5}, "states_at_the_fermi_level_per_eV_per_atom_of_its_element": {"Cu 3d": 0.39, "Ge 4s": 0.022, "Ge 4p": 0.17, "Si 3p": 0.11, "As 4s": 0.027, "As 4p": 0.68}}, "ground_state": {"method": "r²SCAN", "program": "our DFT code", "energy_above_hull_meV_per_atom": 40, "magnetic_order": "none"}, "notes_on_the_results": {"notes": ["Part of Ge 4p lies far down, among the s bands, which pull its lower mark down to −11.5 eV, and can pull its centre too, which comes out at −4.51 eV, so neither is given as a value.", "Part of Si 3p lies far down, among the s bands, which pull its lower mark down to −11.6 eV, and can pull its centre too, which comes out at −4.93 eV, so neither is given as a value.", "Energies are from the Fermi level, and states are counted down to −12 eV, or −17 for Ge 4s, Ge 4p, Si 3p, As 4s and As 4p. A shell may have gaps between its marks, so its centre is a mean and needn't be a level. Weight in a distant band can pull a mark far out, and the centre too.", "Within 1.5 eV of the Fermi level the density of states, per eV and atom and averaged over about 0.1 eV, is highest (0.76) at −1.40 eV. Unaveraged, it is under 0.002, as in a gap or a very light band, from about +0.96 to +1.51 eV."]}, "run_times": {"this_property": ["Our DFT code, r²SCAN single point with density of states (8 atoms, 7×7×7 k-mesh, 13×13×13 k-mesh for the density of states): 32 s on 16 vCPUs (AMD EPYC)."]}}